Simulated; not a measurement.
{"step": "Ti(CH3CH(CH3)OH)(CH3CH(CH3)O)3(NH2)* → Ti(CH3CH(CH3)O)3(NH2)* + CH3CH(CH3)OH*", "face": "TiN(100)", "about": "Part of a network of reactions for the thermal atomic layer deposition of TiN on itself. The slab was cut from the crystal at rev-vdW-DF2's lattice (a = 4.230 Å), and is 6.4 Å thick, with its lowest 50% of atoms held and N and Ti outermost. In rev-vdW-DF2 it had the lowest surface energy of 6 endings with the film's own formula, of 6 low-index faces that aren't polar, each in its smallest cell. In rev-vdW-DF2's tests of this slab with Cl, CO and an adatom, a finer k-mesh than the energies' moved an energy of adsorption by up to 0.03 eV (1.4%), a wider cell (where the site was the same) by 0.010 eV (0.5%), and more held layers by 0.12 eV (6.2%), where the percentages are of those energies' mean size. Its low work function can bring the program's warning of density in the vacuum, but 7.5 Å more vacuum moved the energies of NH₃, NH₂ and Br by under 0.001 eV (0.1% of their binding). Vibrations are taken on a rigid slab, so by the reduced mass the stretch of a bond to one of its N, other than H's, can be a quarter or more too low.", "method": "Plane-wave PAW DFT in our DFT code. rev-vdW-DF2 made the structures and vibrations, from starts that learned potentials proposed, and r²SCAN+rVV10, optB88-vdW and RPBE are single points on those structures. optB88-vdW is close kin to rev-vdW-DF2, so their agreement shows little, and RPBE has no dispersion, so it binds large fragments too weakly. A star marks what is adsorbed. Each fragment is alone in its cell on a clean face, where a film that grows is crowded and rough. Energies are electronic, with no zero-point energy unless they say so. The slab is Ti60N60, with its lowest 60 atoms held, in a cell of 1.34 nm² by 27.5 Å, with a dipole correction. Its k-mesh is 2×2 shifted for structures and 2×2 shifted for energies, which are extrapolated from a Gaussian smearing of 0.2 eV. Each energy had a search for lower electronic states. rev-vdW-DF2's also tested for a magnet, and the other methods have spin only where it found one. Wavenumbers are with the slab held still, so by the reduced mass the stretch of a bond to one of its atoms is too low, by up to about half where that atom is much the lighter. Reactants and products are each at their lowest found, and apart, from runs that aren't among those timed here. Atoms count as bonded within 1.22 times the sum of their covalent radii plus 0.1 Å, and hollows of different stacking aren't told apart.", "search": "The learned potential PET-MAD began 18 scans and 40 guesses with the bonds half made, and refined the lowest, which it also tried at 24 other places. Another learned potential climbed from 32 copies of the lowest tops. DFT tried 4 of the lowest paths, and a lower one may exist. Moves between sites and conformers are taken to be faster than the step. One calculator jumped between all these structures, which is the likely cause of any warning on its trajectory's energy.", "known_errors": ["Against 15 barriers of small molecules on Ru, Rh, Ir and NiAl, derived from measurements (three are those of functionals that match molecular beams, one of them RPBE), the mean absolute error was 0.41 eV (46% of the mean size) in rev-vdW-DF2, 0.50 (55%) in r²SCAN+rVV10, 0.35 (39%) in optB88-vdW and 0.16 (18%) in RPBE. On average rev-vdW-DF2 put the 7 from the gas 0.56 eV (77%) too low, the 5 splittings on the surface 0.29 eV (31%) too low and the 3 recombinations 0.28 eV (22%) too high. In rev-vdW-DF2, 29 differences between them of over 0.2 eV (0.87 on average) were 58% off, and 86% had the right sign. So rev-vdW-DF2 missed our pass mark (0.2 eV and 25%, with differences under 50% off and 85% right in sign). RPBE met it. Trends between faces are barely tested. No measured case had a halogen, a precursor or a large ligand, or was on Mo or a silicide.", "In all 26 whole reactions that were checked against tabulated enthalpies (of metal halides, carbonyls and RuO₄), all four methods put the way from the gaseous precursor to the film too far uphill, by a mean 1.6 to 1.9 eV a molecule (47% to 57% of the mean size). Their spread doesn't show this error, and how it's shared among the steps is unknown.", "A random 162 steps were searched again on PET-MAD alone, about three times as hard and from another seed. In rev-vdW-DF2 its top was over 0.1 eV lower (about 14% of a typical barrier) in 24, and that much higher in 11. Only 10 of the lower ones were converged saddles that lead to the products, and those were at most 0.5 eV lower.", "As a test of the program alone, VASP made r²SCAN+rVV10 single points on the same structures for 1099 steps of smaller fragments without spin. Its barriers differed from our DFT code's by a mean 0.004 eV (0.6% of their mean size), and by at most 0.03."], "outcome": "The top is a saddle that was converged on DFT's forces, with a negative curvature along its mode. DFT relaxations from its two sides gave the structures before and after it. Those could stop at 0.05 eV/Å, so either may be a shelf and no true minimum.", "top_above_the_reactants_eV": {"rev-vdW-DF2": 0.67, "r²SCAN+rVV10": 0.75, "optB88-vdW": 0.65, "RPBE": 0.5, "range": "0.25 eV, 39% of their mean size (0.10 eV without RPBE)"}, "reaction_energy_eV": {"rev-vdW-DF2": -0.28, "r²SCAN+rVV10": -0.28, "optB88-vdW": -0.26, "RPBE": -0.32, "range": "0.06 eV, 21% of their mean size (0.02 eV without RPBE)", "signs": "agree"}, "rates": {"about": "By transition-state theory, at kT/h over the highest in free energy of the top and the two sides, with no tunnelling, diffusion or count of equivalent paths. Where two fragments meet, a constant is per site, and is to be multiplied by both coverages. The adsorbate's atoms vibrate harmonically on a rigid slab, with imaginary modes and those under 50 cm⁻¹ raised to that, which understates the entropy of what is loosely bound.", "°C": [200, 300, 400], "forward": {"rev-vdW-DF2_zero_point_change_to_the_top_eV": -0.04, "rev-vdW-DF2_prefactor_over_the_top_at_300_°C_per_s": "3.2e+13", "log10_rate_constant_per_s": {"rev-vdW-DF2": [6.8, 8.0, 8.9], "r²SCAN+rVV10": [5.9, 7.3, 8.3], "optB88-vdW": [6.9, 8.1, 9.0], "RPBE": [8.5, 9.5, 10.1], "range": [2.6, 2.2, 1.8], "range_without_RPBE": [1.0, 0.8, 0.7]}}, "backward": {"rev-vdW-DF2_zero_point_change_to_the_top_eV": -0.01, "rev-vdW-DF2_prefactor_over_the_top_at_300_°C_per_s": "5.5e+12", "log10_rate_constant_per_s": {"rev-vdW-DF2": [2.8, 4.5, 5.8], "r²SCAN+rVV10": [1.9, 3.8, 5.2], "optB88-vdW": [3.1, 4.8, 6.0], "RPBE": [4.1, 5.6, 6.7], "range": [2.2, 1.8, 1.5], "range_without_RPBE": [1.2, 1.0, 0.8]}}}, "in_rev-vdW-DF2": {"apart": {"Ti(CH3CH(CH3)OH)(CH3CH(CH3)O)3(NH2)*": "Ti to 1 N and 4 Ti; O to 1 Ti (×3); N to 1 Ti", "Ti(CH3CH(CH3)O)3(NH2)*": "Ti to 1 N and 4 Ti; O to 1 Ti (×3); N to 1 Ti", "CH3CH(CH3)OH*": "O to 1 Ti"}, "along_the_path": {"before": {"eV_against_the_top_on_the_structures_mesh": -0.41, "parting_Ti1–O12_Å": 2.33, "bonded": "Ti to 1 N and 4 Ti; O to 1 Ti (×3); N to 1 Ti"}, "top": {"eV_against_the_top_on_the_structures_mesh": 0.0, "parting_Ti1–O12_Å": 3.39, "bonded": "Ti to 1 N and 4 Ti; O to 1 Ti (×2); N to 1 Ti"}, "after": {"eV_against_the_top_on_the_structures_mesh": -0.43, "parting_Ti1–O12_Å": 4.61, "bonded": "Ti to 1 N and 4 Ti; O to 1 Ti (×3); N to 1 Ti"}}, "at_the_top": {"bonds_to_the_slab_Å": {"Ti1–N(s)": [2.06], "Ti1–Ti(s)": [3.0, 3.06, 3.07, 3.21], "O24–Ti(s)": [2.11], "O35–Ti(s)": [2.12], "N47–Ti(s)": [2.16]}, "own_bonds_Å": {"C2–C6": 1.52, "C6–C8": 1.52, "C6–O12": 1.46, "C14–C18": 1.53, "C18–C20": 1.52, "Ti1–O24": 2.02, "C18–O24": 1.43, "C25–C29": 1.53, "C29–C31": 1.53, "Ti1–O35": 1.99, "C29–O35": 1.43, "C36–C40": 1.53, "C40–C42": 1.53, "Ti1–O46": 1.89, "C40–O46": 1.41, "Ti1–N47": 2.04}, "bader_charge_e": -0.62, "bader_charges_e": {"Ti1": 1.96, "C2": 0.03, "C6": 0.46, "C8": 0.02, "O12": -1.11, "C14": 0.01, "C18": 0.52, "C20": 0.01, "O24": -1.17, "C25": 0.01, "C29": 0.53, "C31": 0.02, "O35": -1.17, "C36": 0.02, "C40": 0.58, "C42": 0.02, "O46": -1.14, "N47": -1.21}, "work_function_eV": {"clean": 3.18, "with_it": 2.46}, "d_band_centre_of_the_bonded_atoms_when_clean_eV": 0.79, "largest_move_of_a_slab_atom_Å": 0.18, "wavenumbers_cm-1": "46i 39 49 53 61 63 68 73 79 84 95 106 110 116 123 133 143 144 167 176 179 198 206 217 222 226 240 245 261 262 267 275 297 319 347 359 363 376 396 407 416 423 430 431 452 474 499 519 523 543 544 554 642 655 795 809 815 824 883 885 887 899 900 900 903 904 922 925 934 976 1052 1092 1095 1102 1103 1106 1107 1125 1134 1139 1142 1147 1219 1299 1305 1308 1310 1316 1318 1319 1325 1328 1335 1337 1338 1341 1356 1357 1364 1409 1410 1420 1423 1425 1427 1428 1431 1435 1437 1440 1442 1448 1451 1459 1460 1471 2806 2891 2901 2911 2913 2926 2929 2929 2933 2943 2957 2968 2971 2972 2987 2989 2994 2998 2999 3001 3004 3007 3007 3007 3011 3013 3015 3019 3364 3453 3532", "structure_Å": "Ti1 0.00 0.00 2.16; C2 2.73 3.63 3.35; H3 3.06 2.64 2.99; H4 3.09 4.39 2.64; H5 3.20 3.83 4.32; C6 1.22 3.68 3.48; H7 0.90 2.90 4.19; C8 0.70 5.05 3.90; H9 1.12 5.33 4.88; H10 1.00 5.81 3.16; H11 -0.39 5.06 3.99; O12 0.65 3.33 2.19; H13 -0.28 3.02 2.29; C14 -3.97 0.61 2.93; H15 -3.82 -0.43 2.60; H16 -4.57 1.16 2.19; H17 -4.55 0.59 3.86; C18 -2.63 1.31 3.17; H19 -2.17 0.86 4.07; C20 -2.82 2.80 3.42; H21 -1.87 3.28 3.70; H22 -3.53 2.97 4.24; H23 -3.22 3.29 2.52; O24 -1.70 1.09 2.11; C25 4.02 -0.66 3.01; H26 4.60 -1.14 2.20; H27 4.61 -0.79 3.93; H28 3.93 0.42 2.81; C29 2.65 -1.31 3.16; H30 2.21 -0.93 4.10; C31 2.74 -2.83 3.25; H32 1.74 -3.28 3.33; H33 3.26 -3.24 2.37; H34 3.32 -3.13 4.14; O35 1.76 -0.92 2.12; C36 -0.09 -1.14 5.71; H37 0.08 -1.36 6.77; H38 0.43 -1.91 5.11; H39 -1.17 -1.23 5.50; C40 0.40 0.26 5.35; H41 1.48 0.33 5.58; C42 -0.31 1.31 6.21; H43 -1.40 1.26 6.07; H44 0.01 2.33 5.95; H45 -0.10 1.14 7.27; O46 0.21 0.51 3.97; N47 -1.04 -1.76 2.16; H48 -1.95 -1.72 2.61; H49 -0.51 -2.54 2.56; Ti(s) -1.83 1.17 0.00; Ti(s) 1.16 1.96 -0.10; Ti(s) -1.07 -1.78 -0.01; Ti(s) 1.90 -1.05 0.01; N(s) 0.05 0.08 0.11"}}, "notes": ["Whatever has over nine atoms other than H is in a wider cell than the rest. Each energy is taken against its own cell's clean slab."], "run_times": ["a search for a fragment's poses with the learned potential PET-MAD (169 atoms): 2,036 s on 16 vCPUs (Intel Xeon).", "a search for a step's saddles with the learned potential PET-MAD (169 atoms): 2,221 s on 16 vCPUs (AMD EPYC).", "rev-vdW-DF2 search for a saddle and its ends in our DFT code, with the learned potential PET-MAD choosing the steps, 2 runs (169 atoms): 1,128 to 1,633 s each on 16 vCPUs (AMD EPYC).", "rev-vdW-DF2 relaxation of a slab in our DFT code (120 atoms): 53 s on 16 vCPUs (AMD EPYC).", "rev-vdW-DF2 single point on a slab in our DFT code, with a search for lower electronic states, 3 runs (120 to 169 atoms): 42 to 694 s each on 16 vCPUs (AMD EPYC, Intel Xeon).", "r²SCAN+rVV10 single point on a slab in our DFT code, with a search for lower electronic states, 2 runs (120 to 169 atoms): 300 to 413 s each on 16 vCPUs (Intel Xeon).", "optB88-vdW single point on a slab in our DFT code, with a search for lower electronic states, 2 runs (120 to 169 atoms): 58 to 86 s each on 16 vCPUs (AMD EPYC).", "RPBE single point on a slab in our DFT code, with a search for lower electronic states, 2 runs (120 to 169 atoms): 42 s each on 16 vCPUs (AMD EPYC).", "searches for saddles and their ends with a learned potential, and not DFT (169 atoms): 43 s on one shared H100.", "rev-vdW-DF2 force constants of an adsorbate by finite differences in our DFT code, 9 runs (169 atoms): 738 to 2,627 s each on 16 vCPUs (AMD EPYC, Intel Xeon)."]}